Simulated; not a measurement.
{"formula": "Ba2CuGeSi2", "space_group": "Fmmm", "property": "electric field gradients and quadrupole couplings", "method": {"name": "r²SCAN", "program": "dft", "known_error": "In our tests on 74 crystals, 83 quadrupole couplings of various elements lay typically 10% from the measured ones, and within 25% four times in five, though small ones can be far off."}, "notes": ["The gradients are for atoms at rest. Vzz is the tensor's principal value of largest size. A coupling is the size of eQVzz/h, for the isotope's tabulated quadrupole moment Q (Stone, IAEA, INDC(NDS)-0833, 2021). A site's number counts its element's sites in the structure's order."], "caution": "Some of these results are doubtful; see the notes after them.", "values": {"sites": {"Ba1": {"Vzz_1e21_V_per_m2": -7.19, "asymmetry": 0.97, "isotope": "137Ba", "quadrupole_coupling_size_MHz": 41.1, "highest_NQR_line_MHz": 23.5}, "Ba2": {"Vzz_1e21_V_per_m2": -6.21, "asymmetry": 0.68, "isotope": "137Ba", "quadrupole_coupling_size_MHz": 35.4, "highest_NQR_line_MHz": 19.0}, "Cu": {"Vzz_1e21_V_per_m2": 6.97, "asymmetry": 0.3, "Vzz_axis": "along b", "isotope": "63Cu", "quadrupole_coupling_size_MHz": 37.1, "highest_NQR_line_MHz": 18.8}, "Ge": {"Vzz_1e21_V_per_m2": 5.64, "asymmetry": 0.24, "isotope": "73Ge", "quadrupole_coupling_size_MHz": 26.7, "highest_NQR_line_MHz": 4.44}, "Si": {"Vzz_1e21_V_per_m2": 2.43, "asymmetry": 0.31}}}, "structure": {"cell": {"a": 8.423, "b": 10.049, "c": 14.591}, "sites": [["Ba", "8f", 0.25, 0.25, 0.25], ["Ba", "8h", 0, 0.2428, 0], ["Cu", "8i", 0, 0, 0.3382], ["Ge", "8i", 0, 0, 0.1671], ["Si", "16n", 0.2447, 0, 0.418]], "relaxed_in": "r²SCAN", "starting_structure": "a calculated one from the Open Quantum Materials Database"}, "ground_state": {"method": "r²SCAN", "program": "dft", "energy_above_hull_meV_per_atom": 1, "magnetic_order": "none"}, "notes_on_the_results": {"notes": ["By Löwdin's projections, Cu's d orbitals hold 9.73 electrons, and dxy + dx²−y² − (dxz + dyz)/2 − dz² is −0.04, with z along the axis of Vzz. These counts move charge from anions to cations, so they compare only between sites with like neighbours, and to about 0.03 electron. A positive imbalance makes Vzz more positive, but uneven p orbitals, which aren't counted, often outweigh it.", "At Ba1, Ba2, Ge and Si, a coarser mesh of k-points may change the gradient by up to a quarter, or by 0.04 × 10²¹ V/m² where it is small.", "Where the asymmetry is near 1, Vzz's sign and axis say little."]}, "run_times": {"this_property": ["r²SCAN single point with electric field gradients, 2 runs (12 atoms): 16 s (288 k-points) and 20 s (720 k-points) on 16 vCPUs (AMD EPYC).", "r²SCAN single point (12 atoms, 288 k-points): 14 s on 16 vCPUs (AMD EPYC).", "Together these used 13 vCPU-minutes."]}}